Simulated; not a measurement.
{"formula": "Ta2VO6", "space_group": "C2/m", "property": "band gap and magnetic moments under pressure", "method": {"name": "r²SCAN+U (U = 1 eV on V), from cells of slightly less and more volume with the shape and atoms relaxed, at 0 K", "program": "dft", "known_error": "In our tests of r²SCAN on nine mostly stiff crystals without moments, the gap's dE/d ln V was on average 1.0 eV from the measured one and its dE/dP 7 meV per GPa, though a soft crystal's error per GPa can be many times that, and those tests say nothing of a magnet's slopes."}, "notes": ["The slopes leave out spin–orbit coupling, which can change them.", "The remaining notes are on the crystal's structure and ground state.", "In our tests on oxides, the gap in r²SCAN with a U missed measured ones by 0.5 eV on average, and was about as often too wide as too narrow.", "r²SCAN+U can choose the wrong magnetic order, or give one to a crystal that really has none."], "caution": "The crystal's structure or ground state is in some doubt; see the notes after the results.", "values": {"gap_slope_with_pressure_meV_per_GPa": -29.4, "gap_slope_with_log_volume_eV": 3.5, "least_direct_gap_slope_with_log_volume_eV": 3.73, "log_moment_slope_with_log_volume": 0.06, "hydrostatic_bulk_modulus_GPa": 119}, "structure": {"cell": {"a": 9.879, "b": 3.739, "c": 6.822, "beta": 116.26}, "sites": [["Ta", "4i", 0.1814, 0, 0.6399], ["V", "2a", 0, 0, 0], ["O", "4i", 0.0158, 0, 0.7009], ["O", "4i", 0.3032, 0, 0.4352], ["O", "4i", 0.3497, 0, 0.9013]], "relaxed_in": "r²SCAN+U (U = 1 eV on V)", "starting_structure": "a calculated one from the Open Quantum Materials Database"}, "ground_state": {"method": "r²SCAN+U", "program": "dft", "energy_above_hull_meV_per_atom": 91, "band_gap_eV": 1.66, "band_gap_with_spin_orbit_eV": 1.65, "magnetic_order": "antiferromagnetic"}, "notes_on_the_results": {"notes": ["With 2% less and more volume (steps of 0.02 in ln V), and the shape and atoms relaxed, in the same magnetic order, the pressure changes by +2.46 and −2.31 GPa, which is a bulk modulus of 119 GPa. Each 1% of volume changes a by 0.31%, b by 0.23% and c by 0.47%, and the angles too.", "The r²SCAN+U gap changes by −66 meV when squeezed and by +74 meV when stretched, so dE/d ln V is 3.50 eV and dE/dP is −29.4 meV per GPa.", "The least direct gap changes by −71 meV when squeezed and by +78 meV when stretched, so its dE/d ln V is 3.73 eV and its dE/dP is −31.2 meV per GPa.", "The integral of the spin density's size, which is 0.34 μB per atom, changes by −0.13% when squeezed and by +0.13% when stretched, so d ln m/d ln V is 0.06.", "The remaining notes are on the crystal's structure and ground state.", "The crystal lies 91 meV per atom above another structure of this formula, a measured one (COD 1001151) in space group P4_2/mnm."]}, "run_times": {"this_property": ["r²SCAN+U relaxation in a fixed cell, 9 runs (18 atoms, 180 k-points, spin-polarised): from 28 s (3 steps) to 72 s (6 steps) on 16 vCPUs (AMD EPYC), summing to 6.8 min.", "r²SCAN+U single point with band energies, 3 runs (18 atoms, 180 k-points, bands at 51 k-points, spin-polarised): 19 to 21 s each on 16 vCPUs (AMD EPYC), summing to 60 s.", "Together these used 2.1 vCPU-hours."]}}